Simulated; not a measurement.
{"formula": "C19H13ClO", "space_group": "Pc", "property": "spin–orbit splittings at the band edges", "method": {"name": "r²SCAN with spin–orbit coupling", "program": "dft", "known_error": "In our tests on 11 semiconductors with no atom heavier than tellurium, r²SCAN's split-off energies were typically 5% under the measured ones (in Carrier and Wei, arXiv:cond-mat/0403409), while its gaps are usually too narrow, and its spin splittings have had only one test against measurement (Sakano et al., arXiv:1205.3005)."}, "notes": ["The bands, and so the gap, were made self-consistent with spin–orbit coupling, with no atom moved.", "Coordinates of k are in the reciprocal axes of the conventional cell.", "The remaining notes are on the crystal's structure and ground state.", "In a crystal of molecules, the gap in r²SCAN+rVV10 was typically 35 to 45% narrower than by G₀W₀ in our tests."], "values": {"r²SCAN_gap_without_the_coupling_eV": 2.22, "r²SCAN_gap_with_the_coupling_eV": 2.22, "valence_top_at": "Γ", "conduction_bottom_at": "zone-boundary point k = (0.5, 0.5, 0)", "valence_spin_splitting_meV": 0, "valence_spin_splitting_coefficient_α_eV_Å": "under 0.05", "conduction_spin_splitting_meV": 0, "conduction_spin_splitting_coefficient_α_eV_Å": "under 0.05"}, "structure": {"cell": {"a": 11.837, "b": 7.906, "c": 7.394, "beta": 96.25}, "sites": [["C", "2a", 0, 0.0022, 0], ["C", "2a", 0.0212, 0.2855, 0.393], ["C", "2a", 0.0433, 0.4159, 0.8279], ["C", "2a", 0.1158, 0.0076, 0.0673], ["C", "2a", 0.1378, 0.2811, 0.4676], ["C", "2a", 0.1572, 0.421, 0.9037], ["C", "2a", 0.1833, 0.1312, 0.5506], ["C", "2a", 0.2045, 0.4295, 0.4677], ["C", "2a", 0.4667, 0.0911, 0.395], ["C", "2a", 0.5123, 0.0656, 0.9465], ["C", "2a", 0.5326, 0.2341, 0.435], ["C", "2a", 0.6215, 0.0825, 0.0345], ["C", "2a", 0.642, 0.2228, 0.5287], ["C", "2a", 0.6853, 0.0614, 0.5761], ["C", "2a", 0.7071, 0.3759, 0.5697], ["C", "2a", 0.8035, 0.3898, 0.6836], ["C", "2a", 0.8633, 0.447, 0.2052], ["C", "2a", 0.9543, 0.1397, 0.4128], ["C", "2a", 0.9762, 0.4406, 0.3145], ["H", "2a", 0.0102, 0.2974, 0.7712], ["H", "2a", 0.1503, 0.1202, 0.1365], ["H", "2a", 0.2073, 0.3063, 0.9069], ["H", "2a", 0.2719, 0.131, 0.607], ["H", "2a", 0.2929, 0.4236, 0.5255], ["H", "2a", 0.382, 0.1009, 0.3238], ["H", "2a", 0.4989, 0.3577, 0.394], ["H", "2a", 0.6571, 0.2058, 0.0694], ["H", "2a", 0.6749, 0.4902, 0.5], ["H", "2a", 0.7707, 0.0472, 0.6436], ["H", "2a", 0.8376, 0.2826, 0.7627], ["H", "2a", 0.8654, 0.1425, 0.3614], ["H", "2a", 0.9461, 0.1101, 0.0204], ["O", "2a", 0.8228, 0.3191, 0.1276], ["Cl", "2a", 0.4321, 0.248, 0.9004]], "relaxed_in": "r²SCAN+rVV10", "starting_structure": "a measured one from the Crystallography Open Database"}, "ground_state": {"method": "r²SCAN+rVV10", "program": "dft", "energy_above_hull_meV_per_atom": 203, "magnetic_order": "none"}, "notes_on_the_results": {"notes": ["Without the coupling, neither edge is a threefold level that lies clear of the other bands, so no split-off energy is given.", "Spins at the valence edge: the band's two branches lie within 1 meV of each other. Near Γ they have no splitting that is linear in k, or one with a coefficient under 0.05 eV Å.", "Spins at the conduction edge: the band's two branches lie within 1 meV of each other. Near the zone-boundary point k = (0.5, 0.5, 0) they have no splitting that is linear in k, or one with a coefficient under 0.05 eV Å.", "The remaining notes are on the crystal's structure and ground state.", "Its volume ends 9% smaller than in the measured structure from which it began. The calculation leaves out thermal and zero-point expansion."]}, "run_times": {"this_property": ["r²SCAN single point, 2 runs (68 atoms): 19 s (18 k-points) and 42 s (60 k-points) on 16 vCPUs (Intel Xeon).", "r²SCAN single point with band energies, 2 runs (68 atoms, 18 k-points): 50 s (bands at 43 k-points) and 53 s (bands at 69 k-points) on 16 vCPUs (Intel Xeon).", "r²SCAN+SOC single point with band energies (68 atoms, 18 k-points, with a search for the band edges over many further k-points): 7.9 min on 16 vCPUs (Intel Xeon).", "Together these used 2.8 vCPU-hours."]}}